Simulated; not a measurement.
{"formula": "YbS", "space_group": "Fm-3m", "property": "relaxed structure and ground state", "method": {"name": "revPBE", "program": "dft", "in_general": "The crystal is relaxed with density functional theory in a plane-wave PAW code, using revPBE, a GGA functional, with spin. DFT starts from a learned potential's guess (PET-MAD or PET-OMat) where that lies near the starting structure, and from the starting structure too where the guess goes far. A few collinear magnetic orders are tried wherever a moment survives, and the relaxation keeps the starting symmetry unless such an order lowers it. All this is at 0 K, for perfectly ordered crystals, without zero-point energy, spin–orbit coupling, a Hubbard U or long-range dispersion forces."}, "notes": ["Yb's 4f electrons are in the valence. Functionals often place such levels poorly, and we haven't tested revPBE on them."], "values": {"volume_Å3_per_atom": 22.52, "density_g_per_cm3": 7.56, "formation_energy_eV_per_atom": -2.023, "band_gap_eV": 0.0, "magnetic_order": "none"}, "structure": {"cell": {"a": 5.648}, "sites": [["Yb", "4a", 0, 0, 0], ["S", "4b", 0.5, 0.5, 0.5]], "relaxed_in": "revPBE", "starting_structure": "a measured one from the Crystallography Open Database", "before_relaxation": {"space_group": "Fm-3m", "cell": {"a": 5.677}, "sites": [["Yb", "4a", 0, 0, 0], ["S", "4b", 0.5, 0.5, 0.5]]}}, "measured": ["Measured at an unlisted temperature: a = 5.677 Å (Valence Instab. Relat. Narrow-Band Phenom., Proc. Int. Conf., page 61, 1977; COD 1538573). The relaxed volume is 1.5% smaller."], "notes_on_the_results": {"notes": ["Relaxed YbS: space group Fm-3m, 2 atoms in the primitive cell, 22.52 Å³ per atom, 7.56 g/cm³", "Neighbours: Yb has 6 S at 2.82 Å [YbS₆ octahedron]. S has 6 Yb at 2.82 Å. The shortest Yb–Yb distance is 3.99 Å.", "Formation energy: −2.023 eV per atom, from fcc Yb (space group Fm-3m) and orthorhombic S₈ (space group Fddd).", "Magnetism: no moments. No lower state came from starting with parallel spins.", "Band gap (revPBE): none, so it is a metal. The density of states at the Fermi level, averaged over about 0.1 eV, is 0.53 per eV per atom."]}, "run_times": {"this_calculation": ["revPBE single point, 4 runs (2 atoms): from 1 s (11×11×11 k-mesh, light settings) to 4 s (11×11×11 k-mesh, spin-polarised, light settings) on 4 vCPUs (Intel Xeon), summing to 9 s.", "revPBE relaxation, 2 runs (2 atoms): 6 s (12×12×12 k-mesh, 5 steps) and 8 s (17×17×17 k-mesh, 4 steps) on 4 vCPUs (Intel Xeon).", "revPBE single point with band energies (2 atoms, 1,024 k-points, bands at 177 k-points): 2 s on 4 vCPUs (Intel Xeon).", "Together these used 1.7 vCPU-minutes."]}}